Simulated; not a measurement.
{"formula": "Mn3Cr4CmO12", "space_group": "Im-3", "property": "band gap", "method": {"name": "HSE06, without phonons or spin–orbit coupling, but for the values that name the coupling", "program": "dft", "known_error": "We have no test on such magnets, and in our tests on four magnetic dioxides of actinides HSE06 missed the measured gap by 0.3 eV on average."}, "notes": ["Excitations within a partly filled d shell can absorb light far below this gap.", "That is with the moments along c, and is only an estimate, since a magnet's band edges may be other states in the two methods.", "The remaining notes are on the crystal's structure and ground state.", "Nearly all the compounds of Cm from which the hull is built are copies of like elements' compounds, so a missing competing phase is likelier than usual.", "r²SCAN+U can choose the wrong magnetic order, or give one to a crystal that really has none."], "structure": {"cell": {"a": 7.4}, "sites": [["Mn", "6b", 0, 0.5, 0.5], ["Cr", "8c", 0.25, 0.25, 0.25], ["Cm", "2a", 0, 0, 0], ["O", "24g", 0, 0.1754, 0.3073]], "relaxed_in": "r²SCAN+U (U = 1.7 eV on Mn and 1 eV on Cr)", "starting_structure": "a guess, made by putting other elements into another crystal's structure, with its cell estimated from like compounds, by learned potentials and a fit to DFT's volumes"}, "values": {"band_gap_eV": 3.13, "gap_type": "direct", "valence_top_at": "Γ", "conduction_bottom_at": "Γ", "least_direct_gap_eV": 3.13, "band_gap_with_spin_orbit_eV": 3.12, "sizes_of_the_largest_moments_within_atomic_spheres_μB": {"Cm": 6.65, "Mn": 3.41, "Cr": 2.44}}, "ground_state": {"method": "r²SCAN+U", "program": "dft", "energy_above_hull_meV_per_atom": 2, "band_gap_eV": 1.55, "band_gap_with_spin_orbit_eV": 1.55, "magnetic_order": "ferrimagnetic"}, "notes_on_the_results": {"notes": ["Both edges belong to the majority spin.", "The gap with spin–orbit coupling is HSE06's, less the 0.01 eV that the coupling takes from the gap in r²SCAN+U on this structure."]}, "run_times": {"this_property": ["HSE06 single point (20 atoms, 32 k-points, spin-polarised): 38 s on 16 vCPUs (AMD EPYC)."]}}